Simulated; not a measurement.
{"formula": "MnSn3Br6Cl2", "space_group": "C2/m", "property": "electric field gradients and quadrupole couplings", "method": {"name": "r²SCAN+U+rVV10 (U = 1.7 eV on Mn)", "program": "dft", "known_error": "In our tests on 74 crystals, none a known magnet or with a U, 83 quadrupole couplings lay typically 10% from the measured ones, but small ones can be far off, and in four salts with nearly degenerate d orbitals Fe's Mössbauer splittings were mostly 1.6 to 3 times too large."}, "notes": ["The gradients are for atoms at rest. Vzz is the tensor's principal value of largest size. A coupling is the size of eQVzz/h, for the isotope's tabulated quadrupole moment Q (Stone, IAEA, INDC(NDS)-0833, 2021). A site's number counts its element's sites in the structure's order.", "Spin–orbit coupling is left out, which can move the gradients at and beside Sn. In our tests it moved some heavy elements' by next to nothing, and Bi's in Bi₂Se₃ by over half.", "The gradients are those of the magnetic state, whose order, uneven filling of the orbitals or slight distortion can give a site a gradient or an asymmetry that the structure's symmetry forbids. Where it makes a site's atoms differ, the largest is given. An NQR line leaves out the hyperfine field of that order, which would split it.", "The remaining notes are on the crystal's structure and ground state.", "In our tests on five chlorides and bromides, the gap in r²SCAN with a U was up to 1.5 eV too narrow.", "r²SCAN+U+rVV10 can choose the wrong magnetic order, or give one to a crystal that really has none."], "caution": "Some of these results are doubtful; see the notes after them.", "values": {"sites": {"Mn": {"Vzz_1e21_V_per_m2": -0.86, "asymmetry": 0.64, "isotope": "55Mn", "quadrupole_coupling_size_MHz": 6.87, "highest_NQR_line_MHz": 1.93}, "Sn1": {"Vzz_1e21_V_per_m2": -1.89, "asymmetry": 0.79}, "Sn2": {"Vzz_1e21_V_per_m2": -3.95, "asymmetry": 0.96}, "Br1": {"Vzz_1e21_V_per_m2": 4.83, "asymmetry": 0.39, "isotope": "79Br", "quadrupole_coupling_size_MHz": 36.0, "highest_NQR_line_MHz": 18.5}, "Br2": {"Vzz_1e21_V_per_m2": -20.1, "asymmetry": 0.6, "isotope": "79Br", "quadrupole_coupling_size_MHz": 150, "highest_NQR_line_MHz": 79.3}, "Cl": {"Vzz_1e21_V_per_m2": -8.23, "asymmetry": 0.89, "Vzz_axis": "at 78° to its shortest bond (to Sn)", "isotope": "35Cl", "quadrupole_coupling_size_MHz": 16.3, "highest_NQR_line_MHz": 9.13}}}, "structure": {"cell": {"a": 14.438, "b": 8.205, "c": 6.354, "beta": 92.74}, "sites": [["Mn", "2a", 0, 0, 0], ["Sn", "2d", 0, 0.5, 0.5], ["Sn", "4e", 0.25, 0.25, 0], ["Br", "4i", 0.1449, 0, 0.7491], ["Br", "8j", 0.0817, 0.2359, 0.2455], ["Cl", "4i", 0.3297, 0, 0.2608]], "relaxed_in": "r²SCAN+U+rVV10 (U = 1.7 eV on Mn)", "starting_structure": "a calculated one from the Alexandria database"}, "ground_state": {"method": "r²SCAN+U+rVV10", "program": "dft", "energy_above_hull_meV_per_atom": 77, "magnetic_order": "antiferromagnetic"}, "notes_on_the_results": {"notes": ["By Löwdin's projections, Cl's p orbital along the axis of Vzz holds 1.93 electrons, and the two across it 1.76 each on average. These counts move charge from anions to cations, so they compare only between sites with like neighbours, and to about 0.03 electron. In our tests an imbalance of under 0.2 electron followed the gradient poorly.", "Where the asymmetry is near 1, Vzz's sign and axis say little."]}, "run_times": {"this_property": ["r²SCAN+U+rVV10 single point with electric field gradients (24 atoms, 72 k-points, spin-polarised): 92 s on 16 vCPUs (Intel Xeon).", "r²SCAN+U+rVV10 single point (24 atoms, 72 k-points, spin-polarised): 50 s on 16 vCPUs (Intel Xeon).", "Together these used 38 vCPU-minutes."]}}